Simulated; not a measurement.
{"formula": "Na8Ti5O14", "space_group": "P-1", "property": "effective masses", "method": {"name": "r²SCAN without spin–orbit coupling or phonons, as the bare bands' conductivity masses, averaged over each edge's carriers at 300 K", "program": "The DFT code and BoltzTraP2 26.3.1"}, "notes": ["A carrier's mass is the harmonic mean over directions.", "The distance to the next band is the least at one k-point, among the states within 0.1 eV of the edge.", "A density-of-states mass gives the effective density of states at 300 K, and can lie under the conductivity mass where a band isn't parabolic.", "Values are capped at 50 mₑ. A heavier mass is only rough, and the interpolation's noise can make it far too light.", "Coordinates of k are in the reciprocal axes of the conventional cell.", "The remaining notes are on the crystal's structure and ground state.", "In a wide-gap oxide of Ti, V, Nb, Ta, Mo or W, the gap in r²SCAN is typically 0 to 15% below the measured edge of absorption, by our tests."], "caution": "Some of these results are doubtful; see the notes after them.", "structure": {"cell": {"a": 8.335, "b": 8.52, "c": 10.51, "alpha": 104.15, "beta": 102.15, "gamma": 112.53}, "sites": [["Na", "1a", 0, 0, 0], ["Na", "1h", 0.5, 0.5, 0.5], ["Na", "2i", 0.0524, 0.8229, 0.4857], ["Na", "2i", 0.0653, 0.6283, 0.9351], ["Na", "2i", 0.125, 0.4872, 0.3903], ["Na", "2i", 0.1913, 0.1228, 0.3307], ["Na", "2i", 0.209, 0.918, 0.795], ["Na", "2i", 0.3163, 0.8335, 0.3231], ["Na", "2i", 0.3873, 0.0221, 0.1159], ["Ti", "2i", 0.1216, 0.2744, 0.8452], ["Ti", "2i", 0.2838, 0.5741, 0.7092], ["Ti", "2i", 0.3117, 0.387, 0.1742], ["Ti", "2i", 0.3534, 0.2226, 0.6497], ["Ti", "2i", 0.4651, 0.6776, 0.0309], ["O", "2i", 0.0616, 0.41, 0.7424], ["O", "2i", 0.0936, 0.2585, 0.1888], ["O", "2i", 0.0967, 0.8539, 0.1423], ["O", "2i", 0.1235, 0.1021, 0.6901], ["O", "2i", 0.1783, 0.6724, 0.6155], ["O", "2i", 0.228, 0.4906, 0.0304], ["O", "2i", 0.2527, 0.3606, 0.5631], ["O", "2i", 0.286, 0.206, 0.9841], ["O", "2i", 0.3191, 0.0491, 0.5039], ["O", "2i", 0.3529, 0.7595, 0.9085], ["O", "2i", 0.3938, 0.6022, 0.3256], ["O", "2i", 0.4179, 0.4524, 0.8555], ["O", "2i", 0.4566, 0.3, 0.273], ["O", "2i", 0.4805, 0.1521, 0.8022]], "relaxed_in": "r²SCAN", "starting_structure": "a calculated one from the Materials Project"}, "values": {"electron_mass_mₑ": "over 50", "electron_masses_by_direction_mₑ": {"at 13° from c": "over 50", "at 14° from [1−10]": "over 50", "at 27° from the normal to the bc plane": "over 50"}, "electron_density_of_states_mass_mₑ": 23, "effective_density_of_conduction_states_at_300_K_per_cm3": 2.8e+21, "conduction_bottom_at": "Γ", "distance_to_the_next_conduction_band_eV": 0.0, "hole_mass_mₑ": "over 50", "hole_masses_by_direction_mₑ": {"at 4° from [111]": 36, "at 18° from b": "over 50", "at 22° from [11−1]": "over 50"}, "hole_density_of_states_mass_mₑ": 21, "effective_density_of_valence_states_at_300_K_per_cm3": 2.4e+21, "valence_top_at": "zone-boundary point k = (0, 0, 0.5)", "distance_to_the_next_valence_band_eV": 0.0}, "ground_state": {"method": "r²SCAN", "program": "dft", "energy_above_hull_meV_per_atom": 0, "magnetic_order": "none"}, "notes_on_the_results": {"notes": ["Electrons, whose edge lies at Γ: 56 mₑ at 13° from c, 87 at 14° from [1−10] and 270 at 27° from the normal to the bc plane, with a harmonic mean of 91. Their density-of-states mass, with all bands and valleys, is 23.1 mₑ. At the edge's own wavevector, the next band lies 0.05 eV higher. Among the states within 0.1 eV of the edge, that vertical distance falls to zero.", "Holes, whose edge lies at the zone-boundary point k = (0, 0, 0.5): 35.6 mₑ at 4° from [111], 93 at 18° from b and 110 at 22° from [11−1], with a harmonic mean of 63. Their density-of-states mass, with all bands and valleys, is 20.9 mₑ. At the edge's own wavevector, the next band lies 0.03 eV lower. Among the states within 0.1 eV of the edge, that vertical distance falls to zero.", "HSE06 puts the conduction bottom at zone-boundary point k = (0.5, 0, 0), so the electrons' masses may differ from these.", "A check of the slopes at some points suggests that the interpolation makes the electrons about 10% too heavy.", "A check of the slopes at some points suggests that the interpolation makes the holes about 11% too heavy."], "on_the_method": {"known_error": "We have no test on bands as narrow as its electrons' and holes', whose masses depend strongly on the functional, and whose real carriers often hop as small polarons."}}, "run_times": {"this_property": ["r²SCAN single point with band energies, 4 runs (54 atoms, 18 k-points): from 28 s (bands at 51 k-points) to 2.3 min (bands at 320 k-points) on 16 vCPUs (AMD EPYC), summing to 5.0 min.", "BoltzTraP2, band interpolation and Boltzmann transport (54 atoms, 21 bands, 100 irreducible k-points): 5 s on 4 vCPUs (Intel Xeon).", "Together these used 81 vCPU-minutes."]}}